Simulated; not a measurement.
{"formula": "Fe2TiGa", "space_group": "Fm-3m", "property": "magnetic ground state among collinear orders", "method": {"name": "r²SCAN", "program": "dft", "known_error": "On metals of V to Ni other than oxides and halides in our tests, it told rightly whether a magnet has a net moment or is an antiferromagnet in 82 of 96, made strong magnets' net moments 14% too large on average, and gave moments to 13 of 22 that have no magnetic order."}, "notes": ["The moments are spins alone, and a site's is that within a sphere whose radius is about 0.4 of its atom's shortest bond.", "Moments that are too large can reverse the polarisation's sign, as they do in iron.", "r²SCAN puts the magnetic metals Cr, Fe and Co too low in energy beside many of their compounds, so one that has been made can seem unstable, most of all where that element is among its competing phases.", "In our tests r²SCAN made most magnetic metals' net moments too large, a few by over half. A weak moment can be several times too large, and even a large one may not be real."], "caution": "Some of these results are doubtful; see the notes after them.", "values": {"magnetic_order": "ferrimagnetic", "kind_of_order_is_decided_in_this_method": true, "net_moment_μB_per_formula_unit": 3.69, "magnetisation_T": 0.81, "site_moments_μB": {"Fe": 2.56, "Ti": -0.93}, "spin_polarisation_at_fermi_level_percent": -67, "list_of_orders": [{"order": "the ground state's order (spins opposed in all of the Fe–Ti pairs at 2.58 Å and none of the Fe–Fe pairs at 2.98 Å)", "energy_meV_per_magnetic_atom": 0}, {"order": "spins opposed in 1/3 of the Fe–Fe pairs at 2.98 Å (no moment on Ti)", "energy_meV_per_magnetic_atom": 24}, {"order": "spins opposed in 2/3 of the Fe–Fe pairs at 2.98 Å (no moment on Ti)", "energy_meV_per_magnetic_atom": 69}]}, "structure": {"cell": {"a": 5.962}, "sites": [["Fe", "8c", 0.25, 0.25, 0.25], ["Ti", "4a", 0, 0, 0], ["Ga", "4b", 0.5, 0.5, 0.5]], "relaxed_in": "r²SCAN", "starting_structure": "a measured one from the Crystallography Open Database"}, "ground_state": {"method": "r²SCAN", "program": "dft", "energy_above_hull_meV_per_atom": 103}, "notes_on_the_results": {"notes": ["By their coarse meshes of k-points, the list's energies can be several meV off.", "The polarisation is averaged over about 0.1 eV, and is negative since it favours the minority spin.", "Its volume ends 6% larger than in the measured structure from which it began, which is beyond the usual error.", "This is the lowest state found from nine collinear starts. The list's distances and energies, per Fe, are from rougher runs with fewer k-points, on the structure relaxed from parallel spins. Some spins of a parallel start turned over by themselves, so there is no relaxed parallel state to compare with. The list leaves out further states, from +78 up."]}}